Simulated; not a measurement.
{"formula": "Nd3Au3Bi4", "space_group": "I-43d", "property": "surface energy and band edges", "of": {"face": "(1 0 0)", "terminations": ["NdAu, with 2 Bi at 0.37 Å beneath it as cut", "2 Bi, with Nd2Au2 at 0.91 Å beneath it as cut"]}, "method": {"name": "r²SCAN+rVV10 on a slab, with HSE06 for the band edges that are marked so", "program": "our DFT code", "known_error": "In our tests on ten faces, ionisation energies were on average 0.4 eV off in HSE06 and 0.8 in r²SCAN, and up to 1.1 and 1.7 too low (MgO), and seven faces' affinities 0.3 and 0.4 eV off on average, and up to 0.9 and 1.2; the surface energy is untested."}, "notes": ["The band edges given are the crystal's own.", "The surface stress is rough: in our test on one face of a metal, it went from 0.8 to 1.9 N/m with the mesh and the thickness.", "The cut breaks 15.3 Nd–Bi (3.48 to 3.59 Å), 7.7 Nd–Au (3.13 Å) and 5.8 Au–Bi (2.88 Å) bonds per nm², for the two new faces together.", "The slab's two sides differ, so its energy and stress are their means, and any pair of numbers is in the order of the terminations.", "The band edges leave out the 4f levels of Nd, which may really lie in the gap and set the ionisation energy or the affinity.", "The slab is bare and stoichiometric. A learned potential (PET-OMat) chose its cut and starting positions, from which r²SCAN+rVV10 relaxed it, with its middle held. A reconstruction may have been missed.", "The remaining notes are on the crystal's structure and ground state.", "Nd is calculated as trivalent, with its 4f electrons held in the core, so their moment and levels are left out. Its PAW file is pslibrary's, regenerated with an added f projector that was set by agreement with VASP.", "Without spin–orbit coupling, the gap in r²SCAN+rVV10 of a compound of Pb, Bi or Po can be far wider than the real one, as it is in PbTe and Bi₂Te₃."], "caution": "Some of these results are doubtful; see the notes after them.", "values": {"mean_surface_energy_J_per_m2": 1.17, "ionisation_energy_eV": [4.3, 4.5], "electron_affinity_eV": [3.71, 3.92], "ionisation_energy_hse06_eV": [4.25, 4.52], "electron_affinity_hse06_eV": [3.49, 3.76], "work_function_eV": [3.73, 3.94], "mean_tensile_surface_stress_averaged_over_directions_N_per_m": 0.5, "outer_atoms_move_out_from_slab_middle_A": [{"Nd": -0.39, "Au": 0.28}, {"Bi": 0.1}]}, "structure": {"cell": {"a": 10.212}, "sites": [["Nd", "12a", 0.375, 0, 0.25], ["Au", "12b", 0.875, 0, 0.25], ["Bi", "16c", 0.0887, 0.0887, 0.0887]], "relaxed_in": "r²SCAN+rVV10", "starting_structure": "a calculated one from the Materials Project", "slab": {"atoms": 60, "thickness_A": 15.3, "surface_cell": {"a": 10.21, "b": 10.21, "gamma": 90.0}}}, "ground_state": {"method": "r²SCAN+rVV10", "program": "our DFT code", "energy_above_hull_meV_per_atom": 0, "magnetic_order_without_4f_moments": "none"}, "notes_on_the_results": {"notes": ["The slab has no gap, because its faces have states of their own or charge passes between them. Moments or a larger reconstruction could open a gap and lower the energy.", "HSE06 was run on a mesh that is coarse for a slab with no gap, so its band edges are less sure.", "Spin–orbit coupling is left out, which can narrow the gap, and move a band edge by up to about 1 eV if that has Au or Bi character.", "Another cut of this face gives 1.14 J/m².", "The remaining notes are on the crystal's structure and ground state.", "A further run in VASP shows that spin–orbit coupling may open, close or invert a gap in the ground state."]}, "run_times": {"this_property": ["The learned potential PET-OMat, first guess at the structure, which DFT may not use (20 atoms): 7 s on 4 vCPUs (AMD EPYC).", "The learned potential PET-OMat, screening and relaxations of candidate slabs, 3 runs (at most 128 atoms): from 55 s (1 face) to 4.2 min (8 faces) on 16 vCPUs, summing to 6.1 min.", "Our DFT code, r²SCAN+rVV10 single point, 30 runs: from 16 s (40 atoms, 4 k-points, cell with vacuum) to 14 min (100 atoms, 28 k-points, cell with vacuum) on 16 vCPUs, summing to 2.1 h.", "Our DFT code, r²SCAN+rVV10 single point, 2 runs (20 atoms): 1.9 min (63 k-points) and 2.4 min (80 k-points) on 4 vCPUs (Intel Xeon).", "Our DFT code, r²SCAN+rVV10 relaxation in a fixed cell, 18 runs (cell with vacuum): from 62 s (40 atoms, 9 k-points, 7 steps) to 16 min (60 atoms, 25 k-points, 6 steps) on 16 vCPUs, summing to 88 min.", "Our DFT code, HSE06 single point with band energies (20 atoms, 3×3×3 k-mesh, bands at 3 k-points): 2.8 min on 16 vCPUs (AMD EPYC).", "Our DFT code, r²SCAN+rVV10 single point with band energies, 2 runs (20 atoms, bands at 1 k-point): 26 s (3×3×3 k-mesh) and 34 s (32 k-points) on 4 vCPUs (Intel Xeon).", "Our DFT code, r²SCAN+rVV10 single point with band energies (60 atoms, 49 k-points, bands at 20 k-points, cell with vacuum): 7.1 min on 16 vCPUs (Intel Xeon).", "Our DFT code, HSE06 single point, 5 runs (cell with vacuum): from 38 min (40 atoms, 9 k-points) to 87 min (60 atoms, 6 k-points) on 32 vCPUs (Intel Xeon), summing to 5.0 h.", "Our DFT code, HSE06 single point (40 atoms, 4 k-points, cell with vacuum): 1.7 h on 16 vCPUs (Intel Xeon).", "Together these used 251 vCPU-hours.", "These runs were for 6 cuts of its faces together."]}}